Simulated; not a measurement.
{"formula": "Bi", "space_group": "R-3m", "property": "the elastic constants, and the bulk, shear and Young's moduli, in a hybrid", "method": {"name": "small strains in a hybrid, starting from the crystal as relaxed in PBE0", "program": "dft", "run_in": "PBE0", "as_run": ["The DFT code strained the relaxed crystal in PBE0. Its stresses are corrected for a coarse k-mesh by runs of r²SCAN. r²SCAN has next to no gap there, so that correction is rough. With unscreened exchange a metal's shear constants may be further off."], "by_quantity": ["bulk modulus: PBE0, Hill's mean"], "in_general": "The crystal is strained slightly along each independent direction, in the hybrid that relaxed it and its own magnetic order. Each cell's atoms are relaxed on a coarse k-mesh, and r²SCAN's change of stress on a fine one corrects for that, except in a magnetic or correlated insulator, or where a strain nearly closes r²SCAN's gap. The moduli are Hill's means at 0 K. The DFT code relaxes the crystal and each strained cell's atoms, and gives the stresses. Our own scripts combine them and fit the constants."}, "caution": "Some of these results are doubtful; see the notes after them.", "values": {"bulk_modulus_in_GPa": 31, "shear_modulus_in_GPa": 16, "Young's_modulus_in_GPa": 41}, "structure": {"cell": {"a": 4.503, "c": 12.4}, "sites": [["Bi", "6c", 0, 0, 0.2311]], "relaxed_in": "PBE0", "starting_structure": "a measured one from the Crystallography Open Database"}, "notes_on_the_results": {"notes": ["The DFT code strained the relaxed crystal in PBE0. Its stresses are corrected for a coarse k-mesh by runs of r²SCAN. r²SCAN has next to no gap there, so that correction is rough. With unscreened exchange a metal's shear constants may be further off.", "Elastic constants in GPa (atoms relaxed under strains of about 2%, x along a and y in the plane of a and b): C₁₁ = 76.3, C₁₂ = 25.5, C₁₃ = 21.0, C₃₃ = 27.9, C₄₄ = 16.1, C₁₄ = −9.7.", "A polycrystal, by Hill's mean: bulk modulus 30.9 GPa, shear modulus 16.3 GPa, Young's modulus 41.5 GPa, Poisson's ratio 0.28. The crystal is so anisotropic that the mean is only a rough guide, since Reuss's and Voigt's bounds put the shear modulus between 13.5 and 19.0 GPa.", "With 1,024 k-points on the coarse mesh in place of 729, the bulk and shear moduli are 31.0 and 17.1 GPa, and single strains' stiffnesses move by up to 12%.", "Held at the hybrid's lattice and not its own, and with its atoms relaxed, r²SCAN gives a bulk modulus of 30.9 GPa and a shear modulus of 14.9 GPa."], "on_the_method": {"caveats": ["With 1,024 k-points on the coarse mesh in place of 729, the bulk and shear moduli are 31.0 and 17.1 GPa, and single strains' stiffnesses move by up to 12%."]}}, "run_times": {"this_calculation": ["r²SCAN relaxation in a fixed cell for the elastic constants, 5 runs (2 atoms, 18×18×18 k-mesh, 4 steps): 15 to 60 s each on 16 vCPUs, summing to 3.3 min.", "PBE0 relaxation in a fixed cell for the elastic constants, 4 runs (2 atoms, 9×9×9 k-mesh): from 61 s (1 step) to 4.8 min (3 steps) on 16 vCPUs, summing to 12 min.", "r²SCAN single point for the elastic constants, 8 runs (2 atoms): from 6 s to 7 s (both of those: 9×9×9 k-mesh) on 4 vCPUs, summing to 50 s.", "r²SCAN single point for the elastic constants, 4 runs (2 atoms, 18×18×18 k-mesh): 9 to 17 s each on 16 vCPUs, summing to 49 s.", "PBE0 single point for the elastic constants, 4 runs (2 atoms, 1,024 k-points): 2.1 to 5.0 min each on 16 vCPUs (AMD EPYC), summing to 13 min.", "Together these used 8.0 vCPU-hours."]}}